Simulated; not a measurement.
{"formula": "Ti3NbO8", "space_group": "C2/m", "property": "electronic permittivity and Born charges", "method": {"name": "HSE06 perturbation theory, with the ions held, on the structure from r²SCAN+U (U = 1.4 eV on Ti), in its magnetic order and averaged over that order's domains", "program": "dft", "known_error": "In our tests of HSE06 on 15 magnetic insulators, beside four in which it gave no value or didn't finish, the electronic permittivity was typically 6% from the measured one, and no crystal's mean error was much over 10%, except in two compounds of Eu, whose values were 20 and 51% too high."}, "notes": ["The indices and the reflectance, at normal incidence, hold well below the gap and above the vibrations, and the polarisability is by Clausius and Mossotti's relation. A single permittivity is a mean over directions, and the single index and the reflectance follow from the mean electronic permittivity. The principal indices are listed lowest first, and the birefringence is their spread.", "Tensors have x along a and y in the plane of a and b, and a Born tensor is that of the atom at its site's listed position, with a row for each direction of the field. An element's sites are numbered in the structure's order.", "The structure's stability wasn't tested in HSE06.", "The remaining notes are on the crystal's structure and ground state.", "r²SCAN+U can choose the wrong magnetic order, or give one to a crystal that really has none.", "A U can give moments to a compound with one d electron that really has none, as it does the metal SrVO₃, and VO₂, whose ions really pair."], "caution": "Some of these results are doubtful; see the notes after them.", "values": {"electronic_permittivity": 6.41, "refractive_index": 2.53, "principal_refractive_indices": [2.299, 2.503, 2.772], "birefringence": 0.473, "reflectance_below_the_gap": 0.188, "electronic_polarisability_Å3_per_formula_unit": 20.1, "electronic_permittivity_tensor": [[5.77, 0, -0.49], [0, 7.69, 0], [-0.49, 0, 5.77]], "born_charges_e": [{"site": "Ti1", "mean": 6.34, "tensor": [[5.96, -0.28, -1.11], [-0.3, 7.11, 0.48], [-1.09, -0.18, 5.94]]}, {"site": "Ti2", "mean": 6.31, "tensor": [[5.96, 0, -1.11], [0, 7.01, 0], [-1.14, 0, 5.95]]}, {"site": "Ti3", "mean": 3.44, "tensor": [[4.01, 0, 1.46], [0, 2.26, 0], [1.46, 0, 4.05]]}, {"site": "Nb", "mean": 8.41, "tensor": [[7.64, 0, 0.25], [0, 9.96, 0], [0.27, 0, 7.64]]}, {"site": "O1", "mean": -2.91, "tensor": [[-2.53, 0, -1.27], [0, -3.63, 0], [-1.27, 0, -2.57]]}, {"site": "O2", "mean": -3.04, "tensor": [[-2.76, 0, -1.45], [0, -3.63, 0], [-1.45, 0, -2.73]]}, {"site": "O3", "mean": -3.18, "tensor": [[-3.04, 0, -1.69], [0, -3.41, 0], [-1.7, 0, -3.1]]}, {"site": "O4", "mean": -3.23, "tensor": [[-3.23, 0, -1.86], [0, -3.22, 0], [-1.86, 0, -3.24]]}, {"site": "O5", "mean": -3.05, "tensor": [[-3.01, -0.61, 1.71], [-0.02, -3.13, 0.06], [1.7, 0.67, -3.01]]}, {"site": "O6", "mean": -3.02, "tensor": [[-3.0, 0.67, 1.68], [-0.09, -3.08, 0.14], [1.7, -0.57, -2.97]]}]}, "structure": {"cell": {"a": 18.656, "b": 6.01, "c": 4.665, "beta": 90.37}, "sites": [["Ti", "4e", 0.25, 0.25, 0], ["Ti", "4g", 0, 0.2426, 0], ["Ti", "4i", 0.1262, 0, 0.5067], ["Nb", "4i", 0.3761, 0, 0.5051], ["O", "4i", 0.0479, 0, 0.1942], ["O", "4i", 0.2009, 0, 0.8111], ["O", "4i", 0.2977, 0, 0.1961], ["O", "4i", 0.4514, 0, 0.8051], ["O", "8j", 0.0744, 0.2593, 0.705], ["O", "8j", 0.1758, 0.2581, 0.2982]], "relaxed_in": "r²SCAN+U (U = 1.4 eV on Ti)", "starting_structure": "a calculated one from the Alexandria database"}, "ground_state": {"method": "r²SCAN+U", "program": "dft", "energy_above_hull_meV_per_atom": 6, "magnetic_order": "antiferromagnetic"}, "notes_on_the_results": {"notes": ["Where the gap without exact exchange is narrow or closed, as it is here, HSE06's electronic permittivity can be far off."]}, "run_times": {"this_property": ["HSE06 single point (48 atoms, 18 k-points, spin-polarised): 38 min on 16 vCPUs (AMD EPYC).", "HSE06 DFPT permittivity and Born charges with their ground state (48 atoms, 18 k-points, further k-points of its own for the field's response, spin-polarised): 29 min on 32 vCPUs (AMD EPYC).", "Together these used 25 vCPU-hours."]}}